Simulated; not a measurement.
{"material": "amorphous Sm₀.₆Hf₀.₄O₁.₇ on 4H-SiC", "family": "amorphous insulators on GaN and silicon carbide", "design": {"channel": "4H-SiC", "host": "Sm", "guest": "Hf", "share": 0.4, "nitrogen": 0}, "what": "one cell of amorphous Sm₀.₆Hf₀.₄O₁.₇", "formula": "Hf15Sm22O63", "method": "Quenched from the melt with the learned potential PET-MAD, which also gave the vibrations, and relaxed with its cell in r²SCAN (our DFT code). The gap with vibrations is from one snapshot, so its difference from the gap at rest is noisy. A gap is at Γ. It passes over one filled level for every 20 anions, and up to as many empty ones that are spread over fewer than ten atoms. The optical permittivity is from r²SCAN in VASP.", "check_against_measurements": {"summary": "Barriers for holes were compared with 18 photoemission values from three groups, mostly of simple oxides on GaN. A change of insulator within one group's values was 0.63 eV off, against 1.03 eV for predicting no change, but among the metal oxides alone it was hardly better than predicting no change. Barriers for electrons failed the same check (1.6 eV off, no better than no change), and oxynitrides, the interface's own dipole and the other properties are unchecked.", "properties": {"barrier for holes": {"bar": "missed, with an error in a change of 0.63 eV, where 0.5 was allowed and predicting no change gives 1.03", "least_change_taken_as_resolved": "0.65 eV"}}, "failed": {"barrier for electrons": "an error in a change of 1.63 eV, against a bar of 0.50 and 1.60 for predicting no change"}}, "known_limit": "Against 12 measured cases on GaN and SiC, ten of this method's conduction edges were within about 0.8 eV, as often high as low. MgO's was about 3 eV too low, and that of an oxide of Al and Ti 1.5 eV too high. So a change in the barrier for electrons between insulators was no better than predicting none. Where our DFT code holds a lanthanide's 4f shell in the core, it uses pslibrary's PAW files with an added f projector. That projector was set by agreement with VASP, so a repeat in VASP isn't wholly independent.", "caveats": ["The learned potential treated Sm as Y. DFT has Sm with its 4f shell in the core, so the edges leave out any 4f levels.", "By our own rule, a cell is partly crystallised if its cations' strongest Bragg peak is over half a perfect crystal's. Glassy ones have 0.15 to 0.4 of it, and some lie between.", "The hybrid's gaps of these glasses can miss those of real films by about 2 eV either way. Silica's is 9.9 eV against a measured 8.9 (Afanas'ev and Stesmans, 2000), and MgO's barriers on GaN are 2.3 eV for holes and 0.1 for electrons, against a measured 1.2 and 2.8 (Supardan and colleagues, 2019)."], "quench_ps": 13.8, "partly_crystallised": false, "density_g_cm3": 7.674, "optical_permittivity_zz": 3.904, "gap_ev": {"r2scan": 4.298, "hse06": 5.29, "dielectric_dependent_pbe0": 6.078, "dielectric_dependent_pbe0_with_vibrations": 6.027}, "cations": {"Hf": {"anions_around": 5.867, "median_bond_angstrom": 2.086}, "Sm": {"anions_around": 6.5, "median_bond_angstrom": 2.347}}, "largest_force_left_ev_angstrom": 0.024, "structure_from_learned_potential": {"lattice_angstrom": [[11.284, 0.0, 0.0], [0.0, 11.284, 0.0], [0.0, 0.0, 11.284]], "sites_fractional": [["Hf", 0.891, 0.3491, 0.1833], ["O", 0.216, 0.8488, 0.7602], ["O", 0.7313, 0.1575, 0.5423], ["Sm", 0.8958, 0.8031, 0.5421], ["Hf", 0.9661, 0.0974, 0.9557], ["Sm", 0.8483, 0.2874, 0.4592], ["Sm", 0.3564, 0.1042, 0.4809], ["Sm", 0.2402, 0.1924, 0.794], ["O", 0.9698, 0.7266, 0.8945], ["O", 0.2222, 0.227, 0.3999], ["O", 0.4794, 0.2959, 0.2348], ["Sm", 0.3717, 0.4762, 0.7021], ["O", 0.5264, 0.5728, 0.0854], ["O", 0.0411, 0.7297, 0.655], ["O", 0.3309, 0.0873, 0.947], ["Sm", 0.6725, 0.5415, 0.702], ["Sm", 0.6342, 0.2045, 0.169], ["O", 0.4097, 0.7697, 0.271], ["Hf", 0.9315, 0.5619, 0.9739], ["Sm", 0.5511, 0.8846, 0.6854], ["O", 0.0695, 0.9827, 0.3078], ["O", 0.8498, 0.2117, 0.0661], ["O", 0.2495, 0.9424, 0.1185], ["O", 0.0241, 0.437, 0.1001], ["Sm", 0.7075, 0.6088, 0.1486], ["Hf", 0.5775, 0.2096, 0.6435], ["O", 0.9872, 0.9523, 0.6445], ["O", 0.882, 0.187, 0.8277], ["Sm", 0.5192, 0.0924, 0.9034], ["Hf", 0.3604, 0.6319, 0.1623], ["Hf", 0.1679, 0.3793, 0.0015], ["O", 0.8798, 0.9527, 0.8582], ["Sm", 0.2988, 0.3626, 0.2785], ["O", 0.7054, 0.046, 0.2732], ["Hf", 0.0356, 0.8595, 0.7932], ["Hf", 0.3277, 0.0969, 0.1348], ["O", 0.4869, 0.8922, 0.8735], ["Hf", 0.1259, 0.3195, 0.5242], ["O", 0.8703, 0.9731, 0.4258], ["O", 0.6434, 0.0728, 0.7578], ["Hf", 0.2378, 0.7684, 0.5988], ["O", 0.0939, 0.2314, 0.9329], ["O", 0.912, 0.9794, 0.0937], ["O", 0.9391, 0.2072, 0.2952], ["O", 0.6475, 0.3411, 0.7412], ["Sm", 0.8302, 0.0628, 0.6949], ["Sm", 0.4991, 0.6831, 0.4336], ["O", 0.9774, 0.4422, 0.5459], ["O", 0.2987, 0.4697, 0.1025], ["O", 0.167, 0.4546, 0.3948], ["O", 0.2346, 0.2477, 0.1327], ["O", 0.5072, 0.064, 0.1021], ["Sm", 0.0786, 0.0423, 0.4987], ["O", 0.3758, 0.7264, 0.0089], ["O", 0.1938, 0.3772, 0.6729], ["Sm", 0.464, 0.412, 0.9931], ["Hf", 0.6849, 0.9938, 0.4525], ["O", 0.7343, 0.9048, 0.603], ["O", 0.6048, 0.7203, 0.7573], ["O", 0.3742, 0.0266, 0.2981], ["O", 0.8881, 0.6742, 0.1132], ["O", 0.7229, 0.6511, 0.9463], ["O", 0.611, 0.846, 0.3896], ["O", 0.3098, 0.362, 0.8838], ["O", 0.5968, 0.2654, 0.9849], ["O", 0.8631, 0.4864, 0.8217], ["Sm", 0.7705, 0.3247, 0.8972], ["O", 0.6389, 0.8027, 0.088], ["Hf", 0.084, 0.5981, 0.3344], ["Hf", 0.8197, 0.5541, 0.4411], ["O", 0.499, 0.5358, 0.8467], ["Hf", 0.9096, 0.0375, 0.2603], ["O", 0.2447, 0.6071, 0.673], ["Sm", 0.2921, 0.8902, 0.9358], ["O", 0.2077, 0.1462, 0.6111], ["O", 0.9363, 0.6876, 0.3926], ["O", 0.9254, 0.468, 0.3177], ["Sm", 0.5643, 0.4084, 0.3942], ["O", 0.5118, 0.5316, 0.5686], ["O", 0.5312, 0.0364, 0.5422], ["Sm", 0.2297, 0.8659, 0.3016], ["O", 0.2378, 0.932, 0.4929], ["O", 0.4181, 0.532, 0.3173], ["O", 0.4331, 0.1851, 0.7454], ["O", 0.4142, 0.7825, 0.5786], ["O", 0.1036, 0.9899, 0.901], ["O", 0.0929, 0.5093, 0.8987], ["O", 0.174, 0.7119, 0.4375], ["Hf", 0.5491, 0.7029, 0.9273], ["O", 0.7941, 0.6466, 0.5884], ["O", 0.9887, 0.2035, 0.5529], ["Sm", 0.052, 0.5366, 0.7069], ["O", 0.186, 0.671, 0.2088], ["O", 0.7242, 0.4217, 0.5174], ["O", 0.4763, 0.2751, 0.5093], ["Sm", 0.8254, 0.8222, 0.0012], ["O", 0.7295, 0.331, 0.2843], ["O", 0.7946, 0.4491, 0.062], ["Sm", 0.5418, 0.9066, 0.2174], ["O", 0.6714, 0.5896, 0.3466]]}, "structure_after_r2scan": {"lattice_angstrom": [[11.267, -0.137, 0.261], [-0.137, 11.442, 0.298], [0.261, 0.298, 11.754]], "sites_fractional": [["Hf", 0.8832, 0.3588, 0.1887], ["O", 0.215, 0.8482, 0.7545], ["O", 0.7313, 0.1725, 0.5366], ["Sm", 0.9039, 0.8164, 0.5321], ["Hf", 0.974, 0.0867, 0.9485], ["Sm", 0.8678, 0.3142, 0.4675], ["Sm", 0.3643, 0.1109, 0.461], ["Sm", 0.2407, 0.1781, 0.7986], ["O", 0.9864, 0.7276, 0.8949], ["O", 0.1989, 0.2129, 0.3995], ["O", 0.4677, 0.2546, 0.3041], ["Sm", 0.3691, 0.4637, 0.6959], ["O", 0.517, 0.5651, 0.0661], ["O", 0.0401, 0.7354, 0.6533], ["O", 0.3342, 0.0676, 0.9511], ["Sm", 0.6697, 0.543, 0.6777], ["Sm", 0.6268, 0.2108, 0.18], ["O", 0.4051, 0.7598, 0.2564], ["Hf", 0.9472, 0.5575, 0.9745], ["Sm", 0.5502, 0.8876, 0.6798], ["O", 0.0618, 0.0019, 0.2828], ["O", 0.8387, 0.2075, 0.113], ["O", 0.2338, 0.9201, 0.1127], ["O", 0.0263, 0.4283, 0.1003], ["Sm", 0.6926, 0.6006, 0.1419], ["Hf", 0.5756, 0.2078, 0.649], ["O", 0.9882, 0.959, 0.6386], ["O", 0.8759, 0.1844, 0.8459], ["Sm", 0.5291, 0.0824, 0.9112], ["Hf", 0.357, 0.6197, 0.1598], ["Hf", 0.168, 0.3701, 0.0034], ["O", 0.8884, 0.9516, 0.8562], ["Sm", 0.2953, 0.3472, 0.2732], ["O", 0.7035, 0.0572, 0.2793], ["Hf", 0.0353, 0.8632, 0.7808], ["Hf", 0.3166, 0.0726, 0.1295], ["O", 0.488, 0.8759, 0.8735], ["Hf", 0.1418, 0.3098, 0.5423], ["O", 0.871, 0.9909, 0.4131], ["O", 0.6439, 0.0693, 0.7525], ["Hf", 0.2338, 0.7719, 0.5993], ["O", 0.0916, 0.2235, 0.9478], ["O", 0.917, 0.9905, 0.09], ["O", 0.9367, 0.2249, 0.3071], ["O", 0.6641, 0.3371, 0.729], ["Sm", 0.8403, 0.078, 0.692], ["Sm", 0.4797, 0.6921, 0.4312], ["O", 0.0088, 0.4489, 0.5434], ["O", 0.2945, 0.4595, 0.0977], ["O", 0.2006, 0.4373, 0.4181], ["O", 0.2523, 0.2336, 0.1228], ["O", 0.5006, 0.0628, 0.1104], ["Sm", 0.072, 0.059, 0.468], ["O", 0.3642, 0.7079, 0.003], ["O", 0.1891, 0.3668, 0.6888], ["Sm", 0.4577, 0.4024, 0.9807], ["Hf", 0.6891, 0.011, 0.4561], ["O", 0.7399, 0.9205, 0.5974], ["O", 0.5971, 0.713, 0.7424], ["O", 0.3488, 0.0094, 0.2917], ["O", 0.889, 0.6559, 0.103], ["O", 0.6958, 0.6892, 0.9527], ["O", 0.5946, 0.8683, 0.4113], ["O", 0.3032, 0.3544, 0.8828], ["O", 0.5979, 0.263, 0.9905], ["O", 0.8719, 0.5035, 0.8246], ["Sm", 0.7712, 0.3335, 0.8923], ["O", 0.6806, 0.8042, 0.1427], ["Hf", 0.0997, 0.5744, 0.3753], ["Hf", 0.8098, 0.5844, 0.4126], ["O", 0.5023, 0.524, 0.8327], ["Hf", 0.9019, 0.0653, 0.2453], ["O", 0.2488, 0.6078, 0.6757], ["Sm", 0.2841, 0.8731, 0.9325], ["O", 0.2246, 0.1522, 0.6066], ["O", 0.9618, 0.6924, 0.3932], ["O", 0.9262, 0.4723, 0.3262], ["Sm", 0.5567, 0.4121, 0.4033], ["O", 0.509, 0.5386, 0.5586], ["O", 0.5319, 0.0556, 0.5464], ["Sm", 0.209, 0.8509, 0.2988], ["O", 0.2052, 0.9195, 0.4851], ["O", 0.4242, 0.5174, 0.2963], ["O", 0.4425, 0.1875, 0.7684], ["O", 0.4076, 0.7975, 0.5766], ["O", 0.1096, 0.004, 0.871], ["O", 0.1021, 0.4996, 0.9004], ["O", 0.2058, 0.6885, 0.4494], ["Hf", 0.5332, 0.6899, 0.9056], ["O", 0.7819, 0.664, 0.5573], ["O", 0.9891, 0.208, 0.573], ["Sm", 0.0564, 0.5353, 0.7106], ["O", 0.1861, 0.6347, 0.2319], ["O", 0.7322, 0.4471, 0.5031], ["O", 0.4636, 0.2926, 0.5456], ["Sm", 0.8355, 0.8213, 0.0132], ["O", 0.7124, 0.3692, 0.2649], ["O", 0.8028, 0.4479, 0.0489], ["Sm", 0.5506, 0.9061, 0.228], ["O", 0.6605, 0.615, 0.3387]]}, "run_times": ["r²SCAN and HSE06 on the channel's crystal in our DFT code (8 atoms): 8 s on 16 vCPUs (Intel Xeon).", "melt, quench and vibrations of the glass with PET-MAD, 6 runs (100 atoms): 1,851 to 1,987 s each on 4 vCPUs (AMD EPYC).", "r²SCAN relaxation of the glass in our DFT code, 6 runs (100 atoms): 214 to 897 s each on 16 vCPUs (Intel Xeon).", "levels of the glass in our DFT code, once with HSE06 and twice with dielectric-dependent PBE0, 6 runs (100 atoms): 527 to 789 s each on 16 vCPUs (Intel Xeon).", "melt and quench of the insulator on the channel with PET-MAD, 10 runs (269 atoms): 707 to 1,552 s each on 16 vCPUs (AMD EPYC, Intel Xeon).", "r²SCAN relaxation of the stack in our DFT code, 10 runs (365 atoms): 234 to 683 s each on 16 vCPUs (AMD EPYC, Intel Xeon)."]}